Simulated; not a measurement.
{"formula": "Cd2Co3O8", "space_group": "P-1", "property": "magnetic ground state among collinear orders", "method": {"name": "r²SCAN+U (U = 2.3 eV on Co)", "program": "dft", "known_error": "On oxides and halides with a U in our tests, it told rightly whether a magnet has a net moment or is an antiferromagnet in 158 of 184, missed measured ordered moments by 0.3 μB on average, and gave an order to 10 of 11 that really have none. Its competing phases and elements may have used any of our builds. Put on one zero, their energies agreed within 0.13 meV per atom in nine of ten, but about one magnetic run in fifty ended in another state."}, "notes": ["The moments are spins alone, and a site's is that within a sphere whose radius is about 0.4 of its atom's shortest bond.", "A label such as Co1 counts that element's sites, in the structure's order.", "In our tests on oxides, the gap in r²SCAN with a U missed measured ones by 0.5 eV on average, and was about as often too wide as too narrow.", "With a U, an order of the d orbitals can distort a crystal far more than it really does."], "caution": "Some of these results are doubtful; see the notes after them.", "structure": {"cell": {"a": 4.875, "b": 5.705, "c": 6.049, "alpha": 62.59, "beta": 72.63, "gamma": 89.78}, "sites": [["Cd", "2i", 0.17, 0.7166, 0.5563], ["Co", "1a", 0, 0, 0], ["Co", "2i", 0.4935, 0.2563, 0.9992], ["O", "2i", 0.1081, 0.6806, 0.1973], ["O", "2i", 0.1123, 0.1238, 0.201], ["O", "2i", 0.407, 0.0914, 0.8053], ["O", "2i", 0.4601, 0.5924, 0.7938]], "relaxed_in": "r²SCAN+U (U = 2.3 eV on Co)", "starting_structure": "a calculated one, made by putting other elements into a structure from the Materials Project or the Crystallography Open Database and relaxing it with the learned potential PET-OMat"}, "values": {"magnetic_order": "ferrimagnetic", "kind_of_order_is_decided_in_this_method": false, "net_moment_μB_per_formula_unit": 1.0, "magnetisation_T": 0.083, "site_moments_μB": {"Co1": 0.97, "Co2": [0.83, -0.83], "O3": [-0.02, -0.08], "O4": [0.16, -0.16], "O2": [0.04, -0.04]}, "list_of_orders": [{"order": "spins opposed in all of the Co2–Co2 pairs at 2.79 Å, none of the Co1–Co2 pairs at 2.82 Å, none at 2.86 Å and none at 5.27 Å", "energy_meV_per_magnetic_atom": -4.6}, {"order": "spins opposed in all of the Co2–Co2 pairs at 2.79 Å, none of the Co1–Co2 pairs at 2.82 Å, none at 2.86 Å and all at 5.27 Å", "energy_meV_per_magnetic_atom": -4.6}, {"order": "the ground state's order (spins opposed in all of the Co2–Co2 pairs at 2.79 Å, half of the Co1–Co2 pairs at 2.82 Å, half at 2.86 Å and half at 5.27 Å)", "energy_meV_per_magnetic_atom": -4.6}, {"order": "parallel spins", "energy_meV_per_magnetic_atom": 0}]}, "ground_state": {"method": "r²SCAN+U", "program": "dft", "energy_above_hull_meV_per_atom": 36}, "notes_on_the_results": {"notes": ["By their coarse meshes of k-points, the list's energies can be several meV off.", "The crystal's relaxation began in space group C2/m with 13 atoms in the primitive cell, and didn't keep that symmetry.", "The magnetic order is undecided, since the lowest states are too close to rank with confidence. One of them has opposed spins and no net moment, and the values are for another. Spins are opposed in all of the Co2–Co2 pairs at 2.79 Å and in half of the Co1–Co2 pairs at 2.82 Å.", "This is the lowest state found from 23 collinear starts. The list's distances and energies, per Co, are from rougher runs with fewer k-points, on the structure relaxed from parallel spins. With the two compared states relaxed and with the full k-points, this state lies 4.7 meV per Co below parallel spins. The list leaves out further states, from −4.0 up.", "The electrons with a U may settle in several states, and this is the lowest that a search found in this cell. The orbitals with a U have less symmetry than the starting structure, and the atoms were free to follow. A run that starts from free atoms' orbitals, with high parallel spins, ends instead in a metal with moments of 2.4 μB. That lies 140 meV per atom above the lowest state that a search of the orbitals finds, with both on a starting guess that a learned potential had relaxed and DFT hadn't."]}}